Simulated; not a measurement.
{"formula": "ZrSnTe", "space_group": "P4/nmm", "property": "electric field gradients and quadrupole couplings", "method": {"name": "r²SCAN", "program": "dft", "known_error": "In our tests on 74 crystals, 83 quadrupole couplings of various elements lay typically 10% from the measured ones, and within 25% four times in five, though small ones can be far off."}, "notes": ["The gradients are for atoms at rest. Vzz is the tensor's principal value of largest size. A coupling is the size of eQVzz/h, for the isotope's tabulated quadrupole moment Q (Stone, IAEA, INDC(NDS)-0833, 2021).", "Spin–orbit coupling is left out, which can move the gradients at and beside Sn and Te. In our tests it moved some heavy elements' by next to nothing, and Bi's in Bi₂Se₃ by over half."], "caution": "Some of these results are doubtful; see the notes after them.", "structure": {"origin_choice": 2, "cell": {"a": 4.095, "c": 8.786}, "sites": [["Zr", "2c", 0.25, 0.25, 0.2635], ["Sn", "2a", 0.75, 0.25, 0], ["Te", "2c", 0.25, 0.25, 0.6198]], "relaxed_in": "r²SCAN", "starting_structure": "a calculated one from the Materials Project"}, "values": {"sites": {"Zr": {"Vzz_1e21_V_per_m2": -5.89, "asymmetry": 0.0, "Vzz_axis": "along c (towards a neighbouring Te)", "isotope": "91Zr", "quadrupole_coupling_size_MHz": 25.0, "highest_NQR_line_MHz": 7.51}, "Sn": {"Vzz_1e21_V_per_m2": -18.7, "asymmetry": 0.0}, "Te": {"Vzz_1e21_V_per_m2": -4.3, "asymmetry": 0.0}}}, "ground_state": {"method": "r²SCAN", "program": "dft", "energy_above_hull_meV_per_atom": 0, "magnetic_order": "none"}, "notes_on_the_results": {"notes": ["At Sn and Te, a coarser mesh of k-points may change the gradient by up to a quarter, or by 0.04 × 10²¹ V/m² where it is small."]}, "run_times": {"this_property": ["r²SCAN single point with electric field gradients (6 atoms, 2,700 k-points): 8 s on 16 vCPUs (AMD EPYC).", "r²SCAN single point with electric field gradients (6 atoms, 1,210 k-points): 12 s on 4 vCPUs (AMD EPYC).", "Together these used 2.9 vCPU-minutes."]}}